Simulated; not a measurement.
{"formula": "AgSbAsO6", "space_group": "C2/c", "property": "surface energy and band edges", "of": {"face": "(1 1 -3)", "termination": "O, with half a plane of Ag at 0.43 Å, AsO2 at 0.71 Å and O at 1.13 Å beneath it as cut"}, "method": {"name": "r²SCAN on a slab", "program": "dft", "known_error": "Magnets with a gap are untested, and on ten faces of other crystals ionisation energies were on average 0.8 eV too low in r²SCAN and 0.4 eV off in HSE06, and up to 1.7 and 1.1 too low."}, "notes": ["The slab was started in the crystal's magnetic order, and no other was tried at the face.", "The band edges are the crystal's own, and leave out the face's states in the gap.", "The moments are sizes, for each element's outermost atoms, however deep those lie. Each is within a sphere whose radius is about 0.4 of its atom's shortest bond, so a change in that bond at the face changes the value by that alone.", "The cut isn't flat, but goes round some atoms.", "The cut breaks 8.5 Ag–O (2.17 to 2.64 Å), 2.4 As–O (1.87 Å) and 2.4 Sb–O (1.96 Å) bonds per nm², for the two new faces together.", "The slab's atoms weren't shaken in DFT, so any distortion that orders the orbitals at the face may have been missed. In our tests with a U on six faces whose ions have a choice of orbitals, shaking lowered two surface energies, by 12 and 23%.", "The slab is bare and stoichiometric. A learned potential (PET-OMat) chose its cut and starting positions, from which r²SCAN relaxed it, with its middle held. A reconstruction may have been missed.", "The values leave out spin–orbit coupling.", "The remaining notes are on the crystal's structure and ground state.", "r²SCAN can choose the wrong magnetic order, or give one to a crystal that really has none."], "caution": "The crystal's structure or ground state is in some doubt; see the notes after the results.", "values": {"surface_energy_J_per_m2": 0.78, "ionisation_energy_eV": 7.43, "electron_affinity_eV": 6.82, "gap_at_face_eV": 0.27, "empty_surface_states_below_conduction_bottom_eV": 0.34, "tensile_surface_stress_averaged_over_directions_N_per_m": 0.0, "outer_atoms_move_out_from_slab_middle_A": {"O": -0.01}, "moment_within_spheres_of_topmost_atoms_μB": {"Ag": 0.01}, "their_moment_within_spheres_in_the_crystal_μB": {"Ag": 0.47}}, "structure": {"cell": {"a": 5.004, "b": 8.95, "c": 9.625, "beta": 92.28}, "sites": [["Ag", "4a", 0, 0, 0], ["Sb", "4e", 0, 0.3023, 0.25], ["As", "4e", 0, 0.6346, 0.25], ["O", "8f", 0.1413, 0.4793, 0.3564], ["O", "8f", 0.1788, 0.2282, 0.8565], ["O", "8f", 0.2055, 0.1496, 0.3625]], "relaxed_in": "r²SCAN", "starting_structure": "a calculated one from the Alexandria database", "slab": {"atoms": 216, "thickness_A": 15.8, "surface_cell": {"a": 10.25, "b": 16.11, "gamma": 97.2}}}, "ground_state": {"method": "r²SCAN", "program": "dft", "energy_above_hull_meV_per_atom": 33, "magnetic_order": "antiferromagnetic"}, "notes_on_the_results": {"notes": ["HSE06 wasn't run on this slab, and so gives no band edges, but it gives the crystal a gap of 1.94 eV.", "The remaining notes are on the crystal's structure and ground state.", "The crystal's relaxation began in space group P-31c with 18 atoms in the primitive cell, and didn't keep that symmetry.", "Against the structure on which the magnetic orders were first compared, the lowest one's relaxation strains the crystal by up to 2.6% and shifts atoms by up to 0.34 Å.", "Without a U, the gap in r²SCAN of a compound with moments on an open d shell can be several times too narrow."]}, "run_times": {"this_property": ["The learned potential PET-OMat, first guess at the structure, which DFT may not use (36 atoms): 14 s on 4 vCPUs (AMD EPYC).", "The learned potential PET-OMat, screening and relaxations of candidate slabs, 6 runs: from 7 s (at most 96 atoms) to 12 min (at most 200 atoms, 10 faces) on 16 vCPUs, summing to 25 min.", "r²SCAN relaxation in a fixed cell, 10 runs (spin-polarised, cell with vacuum): from 2.9 min (144 atoms, 6 k-points, 7 steps) to 25 min (216 atoms, 6 k-points, 7 steps) on 16 vCPUs, summing to 2.1 h.", "r²SCAN relaxation in a fixed cell (216 atoms, 12 k-points, spin-polarised, cell with vacuum, 6 steps): 7.2 min on 32 vCPUs (AMD EPYC).", "r²SCAN single point, 12 runs (spin-polarised): from 46 s (36 atoms, 99 k-points) to 16 min (216 atoms, 6 k-points, cell with vacuum) on 16 vCPUs, summing to 78 min.", "r²SCAN single point (216 atoms, 30 k-points, spin-polarised, cell with vacuum): 22 min on 32 vCPUs (Intel Xeon).", "HSE06 single point with band energies (18 atoms, 32 k-points, bands at 6 k-points, spin-polarised): 61 s on 16 vCPUs (AMD EPYC).", "r²SCAN single point with band energies (18 atoms, 32 k-points, bands at 1 k-point, spin-polarised): 26 s on 4 vCPUs (Intel Xeon).", "r²SCAN single point with band energies, 3 runs (spin-polarised): from 13 s (18 atoms, 108 k-points, bands at 1 k-point) to 22 min (216 atoms, 9 k-points, bands at 14 k-points, cell with vacuum) on 16 vCPUs (Intel Xeon), summing to 45 min.", "HSE06 single point (72 atoms, 12 k-points, spin-polarised, cell with vacuum): 15 min on 32 vCPUs (Intel Xeon).", "Together these used 97 vCPU-hours.", "These runs were for 4 cuts of its faces together."]}}